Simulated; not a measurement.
{"formula": "Hg2CrTa2S6", "space_group": "C2/m", "property": "band gap", "method": {"name": "HSE06, without phonons or spin–orbit coupling", "program": "dft", "known_error": "In our tests HSE06 left no gap in two magnets that are measured to have one of about 1 eV or more."}, "notes": ["The calculation keeps the crystal's symmetry, so it could miss a gap that needs orbitals or charges to order, or atoms to pair.", "Spin–orbit coupling, which is left out, can open a gap in a partly filled 4d or 5d shell.", "The remaining notes are on the crystal's structure and ground state.", "Without a U, r²SCAN+rVV10 can turn an insulating sulfide or selenide with moments into a metal, as r²SCAN did GaV₄S₈ in our tests, though most such metals had no gap in HSE06 either.", "r²SCAN+rVV10 can give a metal moments that are too large, or that the real one lacks, and can choose the wrong order."], "caution": "The crystal's structure or ground state is in some doubt; see the notes after the results.", "structure": {"cell": {"a": 5.826, "b": 10.086, "c": 8.834, "beta": 104.33}, "sites": [["Hg", "4g", 0, 0.1748, 0], ["Cr", "2c", 0, 0, 0.5], ["Ta", "4h", 0, 0.3331, 0.5], ["S", "4i", 0.2616, 0, 0.329], ["S", "8j", 0.2275, 0.1633, 0.672]], "relaxed_in": "r²SCAN+rVV10", "starting_structure": "a calculated one from the Alexandria database"}, "values": {"band_gap_eV": 0.0}, "ground_state": {"method": "r²SCAN+rVV10", "program": "dft", "energy_above_hull_meV_per_atom": 86, "band_gap_eV": 0.0, "band_gap_with_spin_orbit_eV": 0.0, "magnetic_order": "ferromagnetic", "kind_of_order_is_decided_in_this_method": false}, "notes_on_the_results": {"notes": ["It isn't counted as a half-metal in HSE06: the majority spin has a gap of 0.23 eV, but the Fermi level lies at or beyond its lower edge.", "The remaining notes are on the crystal's structure and ground state.", "The magnetic order is undecided, since the lowest states are too close to rank with confidence."]}, "run_times": {"this_property": ["HSE06 single point with band energies, 2 runs (11 atoms, 63 k-points, bands at 11 k-points, spin-polarised): 83 to 91 s each on 16 vCPUs.", "PBEsol+U single point, 6 runs (11 atoms, 12 k-points, spin-polarised): 5 to 27 s each on 4 vCPUs, summing to 73 s.", "PBEsol+U search for the lowest filling of the orbitals (11 atoms, 12 k-points, spin-polarised, light settings): 47 s on 4 vCPUs (AMD EPYC).", "Together these used 54 vCPU-minutes."]}}